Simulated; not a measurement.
{"formula": "Na3ScNp2S6", "space_group": "C2/m", "property": "Mössbauer parameters", "of": {"nucleus": "237Np"}, "method": {"name": "r²SCAN", "program": "dft", "known_error": "In our tests its isomer shifts missed 6 measured ones by 6 mm/s on average, of a range of 92."}, "notes": ["The parameters are for atoms at rest. They are calculated with harder PAW data than usual. Velocities are for the γ ray of 59.54 keV. The coupling is eQVzz, for the ground level's tabulated quadrupole moment Q of +3886 mb (Stone, IAEA, INDC(NDS)-0833, 2021).", "The isomer shift is against NpAl₂, from the density at the nucleus by a straight line that is fitted to the measured shifts of 6 sites. So few sites, of which only one is in a metal, make the known error itself unsure. The one of Np(VI) was missed by 16 mm/s when it was left out of the fit. We haven't compared this nucleus's calculated couplings with measured ones.", "Spin–orbit coupling is left out, which can move the gradients at and beside Np. In our tests it moved some heavy elements' by next to nothing, and Bi's in Bi₂Se₃ by over half.", "The gradients are those of the magnetic state, whose order, uneven filling of the orbitals or slight distortion can give a site a gradient or an asymmetry that the structure's symmetry forbids.", "The remaining notes are on the crystal's structure and ground state.", "A partly filled 5f shell has several states in r²SCAN, and a calculation can end in one that is up to 0.1 eV per atom above the lowest, with another gap and another ranking of the magnetic orders.", "The ground state's moments on neptunium are the spins alone, without the orbital moments that spin–orbit coupling brings. The real moments on neptunium, and their order, may be quite different, or they may vanish.", "r²SCAN puts the filled 5f levels of neptunium too high and the empty ones too low, so the real gap may be much wider than r²SCAN's.", "With spin–orbit coupling a gap in r²SCAN is usually too narrow, so it needn't be nearer the real one than the gap without.", "r²SCAN can choose the wrong magnetic order, or give one to a crystal that really has none."], "caution": "The crystal's structure or ground state is in some doubt; see the notes after the results.", "values": {"sites": {"Np": {"isomer_shift_mm_per_s": 20, "quadrupole_coupling_mm_per_s": null}}}, "structure": {"cell": {"a": 6.915, "b": 11.983, "c": 6.988, "beta": 109.32}, "sites": [["Na", "2a", 0, 0, 0], ["Na", "4g", 0, 0.3334, 0], ["Sc", "2d", 0, 0.5, 0.5], ["Np", "4h", 0, 0.1667, 0.5], ["S", "4i", 0.2605, 0, 0.725], ["S", "8j", 0.2335, 0.3424, 0.7275]], "relaxed_in": "r²SCAN", "starting_structure": "a calculated one from the Alexandria database"}, "ground_state": {"method": "r²SCAN", "program": "dft", "energy_above_hull_meV_per_atom": 13, "magnetic_order": "ferromagnetic", "kind_of_order_is_decided_in_this_method": false}, "notes_on_the_results": {"notes": ["At Np the calculation gives a quadrupole coupling eQVzz of +32.66 mm/s, from Vzz = +16.7 at 58° to its shortest bond (to S) and η = 0.05, with Vzz in 10²¹ V/m².", "No quadrupole coupling is given as a value, since the f shell may be partly filled, and this calculation can't be relied on for which of its orbitals are filled.", "No hyperfine field is given, since at Np it usually comes mostly from the 5f electrons' orbital moment, which needs spin–orbit coupling.", "The remaining notes are on the crystal's structure and ground state.", "The magnetic order is undecided, since the lowest states are too close to rank with confidence.", "The gap depends on the order: in r²SCAN and on the same k-points, another state, with opposed spins and no net moment, has a gap that is 0.13 eV wider."]}, "run_times": {"this_property": ["r²SCAN single point with electric field gradients (12 atoms, 160 k-points, spin-polarised, 800 eV cutoff): 20 min on 16 vCPUs (Intel Xeon)."]}}